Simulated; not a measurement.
{"formula": "Ba2Pd5As4", "space_group": "Fmmm", "property": "Bader charges", "method": {"name": "r²SCAN, with Bader's analysis of the density", "program": "our DFT code", "known_error": "In our tests on over 100 crystals, our DFT code's and VASP's mean charges of an element differed by 0.01 e in the median, and by about 0.3 e at most, in perchlorates, where our DFT code's match a calculation with all the electrons."}, "notes": ["Sites are numbered by element in the order of the structure's list, and are given only where an element's atoms differ by 0.05 e or more.", "A Bader charge is not an oxidation state: in a salt it's usually smaller, and in an alloy it also counts how the atoms share the space.", "Our own script averages the atoms' charges, and gives any maximum of the density on a bond between two like atoms of a non-metal or metalloid to those atoms.", "Electrons between the atoms, as in an electride, count as an atom's unless the density has a maximum there."], "values": {"mean_charges_e": {"Ba": 1.35, "Pd": -0.28, "As": -0.32}, "charges_of_unlike_sites_e": {"Pd1": -0.3, "Pd2": -0.24, "Pd3": -0.32}, "mean_basin_volumes_Å3": {"Ba": 27.1, "Pd": 20.2, "As": 20.8}}, "structure": {"cell": {"a": 6.066, "b": 11.115, "c": 14.145}, "sites": [["Ba", "8i", 0, 0, 0.3558], ["Pd", "4a", 0, 0, 0], ["Pd", "8e", 0.25, 0.25, 0], ["Pd", "8f", 0.25, 0.25, 0.25], ["As", "16m", 0, 0.1596, 0.1246]], "relaxed_in": "r²SCAN", "starting_structure": "a calculated one from the Alexandria database"}, "ground_state": {"method": "r²SCAN", "program": "our DFT code", "energy_above_hull_meV_per_atom": 64, "magnetic_order": "none"}, "run_times": {"this_property": ["Our DFT code, r²SCAN single point with Bader charges (11 atoms, 8×8×8 k-mesh): 16 s on 16 vCPUs (AMD EPYC)."]}}